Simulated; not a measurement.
{"material": "amorphous Ge₂₅Sb₉Se₆₁Te₅", "nominal_atomic_percent": {"Ge": 25.0, "Sb": 9.0, "Se": 61.0, "Te": 5.0}, "how_its_cells_were_made": "A learned potential (a NEP) cooled 6 melts of about 100 atoms (starting temperature 1200 K) at 0.7 K/ps, under 0.3 GPa, and another, PET-MAD, annealed them. VASP, in r²SCAN+rVV10 without spin, then relaxed each glass's atoms and volume at 0 K. The melts were cooled under a load, which was chosen to bring six trial glasses near their measured densities. So fast a quench leaves more disorder than a real glass has, and the composition may really crystallise or unmix.", "cell": "Number 4 of 6. One cell's values scatter about the glass's.", "atoms_in_the_cell": {"Ge": 25, "Sb": 10, "Se": 62, "Te": 5}, "structure": {"method": "A learned potential's quench, last relaxed in r²SCAN+rVV10 by our DFT code.", "cubic_cell_side_angstrom": 14.673, "positions_angstrom": {"Ge": [[0.77, 11.52, 3.41], [13.74, 12.49, 12.64], [11.52, 13.3, 10.67], [0.04, 4.87, 3.69], [14.52, 3.08, 9.68], [9.69, 2.59, 0.74], [1.15, 6.26, 8.51], [6.69, 4.51, 2.02], [7.93, 11.84, 4.37], [3.53, 7.73, 10.59], [8.2, 3.92, 8.43], [10.0, 10.94, 1.51], [12.3, 5.72, 8.06], [6.5, 7.45, 1.13], [3.65, 5.63, 3.8], [2.37, 14.18, 13.34], [1.01, 5.76, 12.07], [4.26, 10.68, 11.12], [14.11, 14.29, 8.17], [1.64, 14.5, 1.9], [3.02, 8.73, 2.56], [8.43, 11.12, 12.36], [7.52, 11.27, 7.37], [9.15, 7.42, 12.94], [10.0, 14.31, 3.08]], "Sb": [[6.23, 0.12, 13.18], [12.48, 2.12, 3.14], [13.52, 5.37, 0.59], [9.03, 6.36, 9.31], [5.28, 3.54, 6.58], [12.34, 8.93, 13.56], [13.05, 11.61, 6.42], [2.12, 14.6, 5.7], [10.19, 8.92, 6.35], [6.38, 1.09, 9.23]], "Se": [[8.9, 1.69, 8.98], [10.61, 6.21, 6.44], [4.91, 3.65, 3.39], [12.79, 11.3, 10.82], [3.24, 7.31, 8.25], [12.57, 14.55, 12.4], [7.69, 4.28, 6.1], [4.96, 7.21, 4.99], [10.22, 9.31, 11.84], [5.96, 11.27, 5.57], [13.18, 3.72, 5.05], [9.32, 12.28, 14.38], [14.23, 0.28, 5.89], [5.87, 3.79, 9.26], [7.67, 13.88, 3.24], [11.23, 12.27, 3.11], [11.0, 6.23, 13.68], [6.59, 12.6, 9.19], [14.6, 3.63, 12.04], [13.67, 6.81, 2.76], [0.59, 6.99, 14.04], [1.34, 12.69, 11.86], [5.62, 0.95, 6.75], [0.03, 7.12, 10.41], [3.38, 5.69, 11.81], [5.65, 8.76, 10.74], [6.77, 2.73, 12.79], [12.07, 9.71, 7.92], [1.75, 3.99, 8.65], [9.43, 12.17, 6.22], [1.45, 10.19, 1.51], [0.92, 0.94, 14.55], [0.37, 12.1, 8.07], [14.14, 6.71, 6.91], [8.16, 9.08, 8.07], [11.48, 6.4, 10.17], [14.29, 13.38, 2.55], [0.63, 0.84, 9.81], [9.2, 13.01, 10.8], [7.82, 6.4, 2.87], [0.51, 3.65, 1.73], [5.1, 9.34, 1.6], [14.23, 9.98, 4.74], [7.76, 8.77, 14.32], [1.9, 4.86, 5.19], [8.35, 10.0, 2.98], [11.76, 14.27, 8.49], [5.84, 5.45, 0.03], [10.68, 1.11, 4.77], [11.19, 8.91, 1.22], [13.26, 11.32, 14.57], [7.64, 2.35, 1.89], [5.14, 0.34, 0.91], [10.67, 0.43, 0.94], [2.71, 6.49, 1.82], [2.26, 1.4, 3.58], [11.01, 4.05, 2.09], [12.49, 3.31, 8.47], [2.69, 12.3, 4.57], [7.76, 6.09, 11.57], [3.96, 0.63, 11.98], [2.19, 9.52, 11.39]], "Te": [[4.09, 12.14, 8.94], [9.29, 2.71, 12.82], [5.44, 11.67, 13.19], [3.61, 12.95, 0.73], [2.92, 8.73, 5.17]]}}, "density": {"method": "The volume that VASP's r²SCAN+rVV10 gave after the learned potential's quench.", "known_error": "It was about 4% under the measured density in 32 chalcogenide glasses and films.", "g_per_cm3": 4.5}, "thermal_conductivity": {"method": "Calculated by the harmonic theory of Allen and Feldman, in r²SCAN+rVV10 without spin, by our plane-wave PAW DFT code. That relaxed the cell's atoms again at its volume, to 0.003 eV/Å, and found its force constants by perturbation theory, at 300 eV and Γ. They were interpolated to 4×4×4 wavevectors, with the long-ranged forces of the Born charges. A mode's diffusivity sums its couplings to the others by the heat flux, and we gave that sum's delta function a Gaussian's standard deviation of 0.38 meV, which is four spacings of the lower half of the modes. The modes have Bose–Einstein statistics, and the structure is frozen at every temperature. Anharmonicity, the long free paths of sound waves, any electrons' heat and a film's interfaces are left out.", "known_error": "It usually reads low, and it failed its check on changes. For about 35 chalcogenide glasses and films at room temperature, it gave a median of about 0.75 of the measured value, and 0.6 to 1.15 for eight in ten. Most bulk selenides read about 0.7, as did Ge₂Sb₂Te₅, the best-measured film, while one laboratory's films and two Te-rich glasses mostly read high. It followed the changes among bulk Ge–Ga–Se glasses, but among like tellurides it did worse than assuming none. Other temperatures are unchecked, and many such glasses soften or crystallise below 600 K.", "at_300_k_w_per_m_k": 0.137, "along_x_y_and_z_at_300_k_w_per_m_k": [0.139, 0.147, 0.124], "by_temperature_w_per_m_k": {"100 K": 0.122, "150 K": 0.13, "200 K": 0.134, "250 K": 0.135, "300 K": 0.137, "400 K": 0.138, "500 K": 0.138, "600 K": 0.138}}, "dielectric_response": {"method": "Perturbation theory in r²SCAN+rVV10 by our DFT code, on one shifted k-point, with the ions' part from the harmonic modes at Γ. One soft mode can dominate that part in a cell.", "known_error": "These weren't checked against measurements, and defect levels in a quenched cell's gap can inflate them. In 99 chalcogenide cells the electronic constant was a median 6% above that of a method in VASP, and the static one 9%. In this cell, the program warned that the k-points may be too few for this response.", "electronic_dielectric_constant": 7.69, "static_dielectric_constant": 12.4, "mean_born_charges_e": {"Ge": 2.42, "Sb": 2.68, "Se": -1.41, "Te": -0.04}}, "run_times": ["r²SCAN+rVV10 relaxation, perturbation theory with a field and Allen–Feldman sums in our DFT code (102 atoms): 2,781 s on 16 vCPUs (AMD EPYC)."]}